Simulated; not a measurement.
{"formula": "BaIrV2O8", "space_group": "P-3", "property": "altermagnetism and spin splitting", "method": {"name": "r²SCAN", "program": "dft", "known_error": "Its classing of a given order agreed with a second analysis for all 137 antiferromagnets in our tests, so it is as sure as the calculated order and structure."}, "notes": ["These values belong to the calculated collinear order, which may well not be the real one, and another order would have others.", "The values leave out spin–orbit coupling.", "The remaining notes are on the crystal's structure and ground state.", "The ground state's two gaps alone don't show whether spin–orbit coupling has inverted the bands.", "The magnetic orders were compared without spin–orbit coupling, which is strong on Ir, and can change which is lowest.", "r²SCAN can choose the wrong magnetic order, or give one to a crystal that really has none."], "caution": "The crystal's structure or ground state is in some doubt; see the notes after the results.", "structure": {"cell": {"a": 5.269, "c": 7.353}, "sites": [["Ba", "1a", 0, 0, 0], ["Ir", "1b", 0, 0, 0.5], ["V", "2d", "1/3", "2/3", 0.2706], ["O", "2d", "1/3", "2/3", 0.0459], ["O", "6g", 0.0616, 0.3189, 0.3352]], "relaxed_in": "r²SCAN", "starting_structure": "a calculated one from the Alexandria database"}, "values": {"is_altermagnet": false, "largest_spin_moment_within_a_sphere_μB": 0.45}, "ground_state": {"method": "r²SCAN", "program": "dft", "energy_above_hull_meV_per_atom": 59, "magnetic_order": "antiferromagnetic", "kind_of_order_is_decided_in_this_method": false}, "notes_on_the_results": {"notes": ["In the calculated order, spins are parallel out to 5.27 Å, and opposed in all of the Ir–Ir pairs at 7.35 Å and in all at 9.05 Å. The real crystal's pattern can be another.", "It isn't an altermagnet, since a translation takes one spin's atoms to the other's, which makes the two spins' bands the same at every k-point. None of the orders that were searched is one.", "The remaining notes are on the crystal's structure and ground state.", "The magnetic order is undecided, since the lowest states are too close to rank with confidence.", "Without a U, the gap in r²SCAN of a compound with moments on an open d shell can be several times too narrow.", "Spin–orbit coupling takes the ground state's largest spin moment from 0.45 to 0.17 μB."]}}